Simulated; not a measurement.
{"formula": "Cs2LiRuI6", "space_group": "P-3m1", "property": "effective masses", "method": {"name": "r²SCAN+rVV10 without spin–orbit coupling or phonons, as the bare bands' conductivity masses, averaged over each edge's carriers at 300 K", "program": "The DFT code and BoltzTraP2 26.3.1"}, "notes": ["A carrier's mass is the harmonic mean over directions.", "The distance to the next band is the least at one k-point, among the states within 0.1 eV of the edge.", "The masses are averaged over magnetic domains.", "Spin–orbit coupling on its heavy atoms can change the masses markedly.", "The moments are held in their order, which a real crystal may have lost at 300 K. Another order, even of nearly the same energy, can halve or double a heavy mass.", "Values are capped at 50 mₑ. A heavier mass is only rough, and the interpolation's noise can make it far too light.", "The remaining notes are on the crystal's structure and ground state.", "Without a U, the gap in r²SCAN+rVV10 of a compound with moments on an open d shell can be several times too narrow.", "The magnetic orders were compared without spin–orbit coupling, which is strong on Ru, and can change which is lowest.", "r²SCAN+rVV10 can choose the wrong magnetic order, or give one to a crystal that really has none."], "caution": "Some of these results are doubtful; see the notes after them.", "values": {"electron_mass_mₑ": 7.5, "electron_masses_by_direction_mₑ": {"in the ab plane": 5.0, "along c": "over 50"}, "electron_density_of_states_mass_mₑ": 6.9, "effective_density_of_conduction_states_at_300_K_per_cm3": 4.6e+20, "distance_to_the_next_conduction_band_of_its_spin_eV": 0.76, "hole_mass_mₑ": 5.4, "hole_masses_by_direction_mₑ": {"in the ab plane": 5.0, "along c": 6.6}, "hole_density_of_states_mass_mₑ": 5.9, "effective_density_of_valence_states_at_300_K_per_cm3": 3.6e+20, "distance_to_the_next_valence_band_of_its_spin_eV": 0.0}, "structure": {"cell": {"a": 7.991, "c": 6.818}, "sites": [["Cs", "2d", "1/3", "2/3", 0.2559], ["Li", "1a", 0, 0, 0], ["Ru", "1b", 0, 0, 0.5], ["I", "6i", 0.1618, 0.8382, 0.7293]], "relaxed_in": "r²SCAN+rVV10", "starting_structure": "a calculated one, made by putting other elements into a structure from the Materials Project or the Crystallography Open Database and relaxing it with the learned potential PET-OMat"}, "ground_state": {"method": "r²SCAN+rVV10", "program": "dft", "energy_above_hull_meV_per_atom": 2, "magnetic_order": "antiferromagnetic", "kind_of_order_is_decided_in_this_method": false}, "notes_on_the_results": {"notes": ["Electrons: 5.04 mₑ in the ab plane and 190 along c, with a harmonic mean of 7.46. Their density-of-states mass, with all bands and valleys, is 6.91 mₑ. At the edge's own wavevector, the next band of its spin lies 0.88 eV higher. Among the states within 0.1 eV of the edge, that vertical distance falls to about 0.76 eV.", "The gap of these bands, 0.51 eV, is well under HSE06's, 1.77, so their edges may be other states than the real ones, or have other shapes.", "The magnetic cell is twice as large as the crystal's primitive cell. That folds the bands, so the next band can be the same one, brought from another wavevector.", "The remaining notes are on the crystal's structure and ground state.", "The magnetic order is undecided, since the states that were compared may fill their orbitals differently.", "In its magnetic order, a distortion strains the crystal by up to 0.8% and shifts atoms by up to 0.03 Å, which is averaged out in the structure that is given.", "The ground state's band edges weren't searched for again with spin–orbit coupling, so its gap with that may be too wide."], "on_the_method": {"known_error": "We have no test on magnets or on bands as narrow as its electrons' and holes', whose masses depend strongly on the functional, and whose real carriers often hop as small polarons."}}, "run_times": {"this_property": ["r²SCAN+rVV10 single point with band energies, 5 runs (20 atoms, 48 k-points, spin-polarised): from 31 s (bands at 24 k-points) to 5.9 min (bands at 320 k-points) on 16 vCPUs, summing to 17 min.", "BoltzTraP2, band interpolation and Boltzmann transport (20 atoms, 10 bands, 318 irreducible k-points): 4 s on 4 vCPUs (AMD EPYC).", "Together these used 4.4 vCPU-hours."]}}